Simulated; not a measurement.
{"formula": "PdSeO4", "space_group": "C2/c", "property": "point defect", "of": {"defect": "Cl on O's site", "site": ["O", "8f", 0.0186, 0.2311, 0.0799]}, "method": {"name": "r²SCAN supercell at one k-point, searched from several starting structures in PBEsol, relaxed in VASP, given its energies by single points in our DFT code, corrected for its size, and set against HSE06's band edges", "program": "VASP 6.6.1 for the supercells' structures, with our DFT code for their energies, our DFT code for the band edges and the permittivity, and pydefect 0.10.1 for the correction", "known_error": "Twenty donors' levels were 0.15 eV from measured ones on average, but the seven deeper than 0.1 eV were 0.4 off and the worst 1.4; formation energies were 0.5 eV off for Schottky and Frenkel pairs, nearly all in halides, and a like calculation of neutral oxygen vacancies was 0.8 eV off. All those tests but the oxygen vacancies' had VASP's energies for the supercells, and not our DFT code's. The cells weren't relaxed again in our DFT code, which would usually change the energies only slightly. A capture's relaxation and emission peak are more sensitive to that."}, "notes": ["Charges from +1 to −1 were calculated, in a supercell of 48 atoms whose images lie 9.9 Å apart. There, at one mean-value k-point, away from Γ, VASP relaxed twelve defect structures with PBEsol, and then, with r²SCAN, the best at each charge that the defect held. A relaxation stops, often at its first step in the second functional, once it is predicted to gain under 4 meV more in the first or 8 meV in the second, and that gain is counted. One that runs out of steps may have up to 50 meV left. The size correction (after Kumagai and Oba) uses a static permittivity of 4.9 to 6.6 by axis. Of two sites it is on the one that is lowest at a charge of +1, by 0.12 eV in PBEsol. Its other charges were started only there, and on another site its levels may differ.", "The remaining notes are on the crystal's structure and ground state.", "In our tests on compounds of Rh, Ir, Pd, Pt or Au with oxygen or a halogen, the gap in r²SCAN was typically 30 to 50% narrower than HSE06's, which may itself be too wide."], "caution": "Some of these results are doubtful; see the notes after them.", "structure": {"cell": {"a": 7.961, "b": 5.883, "c": 7.925, "beta": 96.81}, "sites": [["Pd", "4c", 0.25, 0.25, 0], ["Se", "4e", 0, 0.0712, 0.25], ["O", "8f", 0.0186, 0.2311, 0.0799], ["O", "8f", 0.1766, 0.0809, 0.7827]], "relaxed_in": "r²SCAN", "starting_structure": "a calculated one from the Materials Project"}, "values": {"host_band_gap_eV": 3.3, "stable_charges": [1, 0, -1], "transition_levels": [{"charges": "+1/0", "above_valence_band_eV": 0.8, "below_conduction_band_eV": 2.51}, {"charges": "0/-1", "above_valence_band_eV": 1.65, "below_conduction_band_eV": 1.65}], "formation_energy_with_fermi_level_at_valence_band_top_eV": {"+1": 1.29, "0": 2.09, "-1": 3.74}, "formation_energy_with_fermi_level_in_mid_gap_eV": 2.09, "growth_for_these_energies": {"chemical_potentials_from_elements_at_0_K_eV": {"Cl": -1.2, "O": -0.14}, "in_equilibrium_with": ["the phases into which the crystal would decompose, in its place", "Cl₂ gas at 1000 K and 1 bar", "solid PdO₂ (structure by analogy)", "solid Pd₂O₃ from OQMD"]}, "unpaired_electrons": {"+1": 0, "0": 1, "-1": 0}, "capture_of_a_carrier": {"charge_before": 0, "captures": "electron", "zero_phonon_line_eV": 1.65, "relaxation_energy_eV": 0.38, "mean_phonon_energy_meV": 45, "huang_rhys_factor": null, "classical_barrier_to_nonradiative_capture_eV": null, "emission_peak_if_radiative_eV": 1.27, "emission_width_at_300_K_eV": 0.37}}, "ground_state": {"method": "r²SCAN", "program": "our DFT code", "energy_above_hull_meV_per_atom": 77, "magnetic_order": "none"}, "notes_on_the_results": {"notes": ["Aligned by the mean electrostatic potential, HSE06's valence-band top lies 0.95 eV below r²SCAN's, and its conduction-band bottom 0.72 eV above r²SCAN's, whose gap is 1.63 eV with the supercell's settings. Unless it is said below, a deep level stays put while those edges move, so its depth changes by that edge's shift.", "The formation energies and levels are from single points in our DFT code with r²SCAN, at the same k-point, on the structures that VASP relaxed: the perfect cell's and the defect's at charges of +1, 0 and −1, and also as the trapped hole distorts it. The elements' energies are our DFT code's too, as the chemical potentials are. The structures, the spins, the orbitals that decide which states count and the relaxation that follows a capture are VASP's. So are r²SCAN's own gap and band edges above, and the energy by which the perfect crystal traps a carrier, which therefore compares only roughly with the energies here.", "At a charge of +1, it has 2 Pd at 2.33 to 2.59 Å, 1 Se at 2.56 Å and 1 O at 2.72 Å, where O had 1 Se at 1.66 Å and 1 Pd at 2.02 Å, and lies 1.0 Å off the site. At a charge of 0, with one unpaired electron and 65% of the atoms' spin on one Cl, two Pd, one O and one Se, it has 1 Pd at 2.26 Å, 1 O at 2.72 Å and 1 Se at 2.75 Å, where O had 1 Se at 1.66 Å and 1 Pd at 2.02 Å, and lies 1.0 Å off the site. At a charge of −1, it has 1 Pd at 2.25 Å, where O had 1 Se at 1.66 Å and 1 Pd at 2.02 Å (of which 1 Se is now 2.88 Å away), and lies 1.2 Å off the site.", "By these energies the crystal can't form from O₂ at 1000 K and 1 bar (−1.10 eV for O), so, of the growths that its competing phases allow, the one that needs the least of that gas is taken, whether or not it is the best. These energies put the crystal 77 meV per atom above its competing phases of other formulas, so it is taken as level with them, which narrows the chemical potentials' range or fixes them.", "At a charge of 0 the defect can capture an electron from the conduction-band bottom, which frees 1.65 eV. The atoms then move, by 5.6 amu^½ Å in mass-weighted distance, and give 0.38 eV to phonons, so the emission peaks at 1.27 eV. Of that relaxation, 0.13 eV is the correction for the cell's size, mostly for the ions' polarisation beyond it. The motion and its forces are only those within the cell. By the forces that set off that motion, the phonons' mean energy is 45 meV. That makes the band 0.31 eV wide at half its height in the cold, and 0.37 eV at 300 K. The classical barrier to capture and the Huang–Rhys factor are too sensitive to the small forces that were left on the initial structure to be given. Any error in HSE06's gap passes into these energies. Stiff modes rule the phonons' mean energy, and far softer ones the atoms' motion, so a Huang–Rhys factor made from that energy couldn't be trusted. The electron is taken from its band's edge, though by this method it first traps itself in this crystal, by 0.44 eV, which would lower the zero-phonon line by as much. In our tests in GaN, this method's emission peaks were 0.15 to 0.9 eV too low.", "At a charge of −1 at least one starting structure didn't settle, or rearranged the whole cell, and is left out.", "No growth is in equilibrium with so unstable a crystal. Its own atoms' chemical potentials are on average 0.08 eV higher than those that are used, and one element's may be many times that, which would shift the formation energies, but not the levels. The supercell's shape and volume were held, and the strain around this Cl reaches its images, so the formation energies may be too high or too low.", "The level (+1/0) lies inside r²SCAN's own valence band, and would leave the gap if it moved with that edge to HSE06's. Only the nearest neighbours are listed, so longer bonds may be left out. In such a compound of Pd, HSE06's gap may be too wide as well as too narrow, and the levels' depths err with it. The edges' error also passes into the formation energies of charged states, and of those with a shallow or localised carrier.", "The remaining notes are on the crystal's structure and ground state.", "Learned potentials relaxed some other structures of this formula and put them higher, and DFT didn't calculate them, so one may still be lower."]}, "run_times": {"this_property": ["Our DFT code, r²SCAN single point, 6 runs: from 10 s (12 atoms, 48 k-points) to 39 s (48 atoms, 1 k-point, spin-polarised) on 4 vCPUs (Intel Xeon), summing to 2.7 min.", "Our DFT code, HSE06 single point with band energies (12 atoms, 48 k-points, bands at 6 k-points): 73 s on 16 vCPUs (AMD EPYC).", "Our DFT code, r²SCAN single point with band energies, 2 runs (12 atoms, 108 k-points): 9 s (bands at 4 k-points) and 15 s (bands at 14 k-points) on 4 vCPUs.", "Our DFT code, r²SCAN DFPT Γ-point phonons, permittivity and Born charges with their ground state (12 atoms, 96 k-points, further k-points of its own for the field's response): 41 s on 16 vCPUs (Intel Xeon).", "pydefect, finite-size charge corrections, 17 runs: 2 to 4 s each on 4 vCPUs, summing to 42 s.", "Its runs, timed or not, include those on the perfect crystal, and any on an element, but not those behind its hull of competing phases."]}}